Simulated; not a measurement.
{"formula": "BaSr2Hf2O7", "space_group": "I4/mmm", "property": "infrared spectrum", "method": {"name": "r²SCAN, from the harmonic vibrations at Γ and the Born charges", "program": "dft", "known_error": "In our tests of r²SCAN on 200 measured infrared and Raman lines of 41 crystals, half of the frequencies were within 1.6% and nine in ten within 7%, soft ones worst, but no intensity was compared with a measurement."}, "notes": ["By symmetry, the optical modes are 4A1g + B1g + 5Eg, seen in Raman spectra alone; 5A2u + 6Eu, seen in infrared spectra alone; and B2u, seen in neither.", "Only a few kinds of bond are examined in naming a mode's motion, so it may also stretch others.", "The lines are at their harmonic, transverse frequencies. Stability away from Γ wasn't calculated. Intensities are areas, averaged over directions and for a mole of the formula as it's written. A relative one has the largest as 100, and is null where symmetry forbids the line. Brackets give the direction of the field that is absorbed. Only the main shares of the kinetic energy are given.", "The values leave out spin–orbit coupling.", "The remaining notes are on the crystal's structure and ground state.", "The gap in r²SCAN is typically 20 to 30% too narrow, by our tests."], "caution": "Some of these results are doubtful; see the notes after them.", "values": {"infrared_active_lines": 11, "strongest_line_cm-1": 565, "its_intensity_km_per_mol": 3017, "total_intensity_km_per_mol": 12241, "highest_polar_longitudinal_frequency_cm-1": 704, "lines": [{"frequency_cm-1": 59, "symmetry": "Eg", "relative_intensity": null, "raman_active": true, "kinetic_energy": "Sr 70%, Hf 24%"}, {"frequency_cm-1": 63, "symmetry": "Eu (⊥ c)", "relative_intensity": 28, "raman_active": false, "kinetic_energy": "Sr 63%, O 25%"}, {"frequency_cm-1": 96, "symmetry": "Eu (⊥ c)", "relative_intensity": 29, "raman_active": false, "kinetic_energy": "Ba 71%, O 20%"}, {"frequency_cm-1": 98, "symmetry": "Eg", "relative_intensity": null, "raman_active": true, "kinetic_energy": "Hf 55%, O 27%, Sr 17%"}, {"frequency_cm-1": 131, "symmetry": "A2u (∥ c)", "relative_intensity": 4, "raman_active": false, "kinetic_energy": "Ba 74%, Hf 20%"}, {"frequency_cm-1": 144, "symmetry": "A1g", "relative_intensity": null, "raman_active": true, "kinetic_energy": "Hf 86%"}, {"frequency_cm-1": 164, "symmetry": "Eu (⊥ c)", "relative_intensity": 14, "raman_active": false, "kinetic_energy": "O 61%, Hf 23%"}, {"frequency_cm-1": 168, "symmetry": "A2u (∥ c)", "relative_intensity": 8, "raman_active": false, "kinetic_energy": "Sr 74%"}, {"frequency_cm-1": 188, "symmetry": "A1g", "relative_intensity": null, "raman_active": true, "kinetic_energy": "Sr 98%"}, {"frequency_cm-1": 210, "symmetry": "Eu (⊥ c)", "relative_intensity": 90, "raman_active": false, "kinetic_energy": "O 82%, Hf 17%"}, {"frequency_cm-1": 213, "symmetry": "Eg", "relative_intensity": null, "raman_active": true, "kinetic_energy": "O 73%, Hf 17%"}, {"frequency_cm-1": 218, "symmetry": "Eg", "relative_intensity": null, "raman_active": true, "kinetic_energy": "O 94%"}, {"frequency_cm-1": 234, "symmetry": "B2u", "relative_intensity": null, "raman_active": false, "kinetic_energy": "O 100%"}, {"frequency_cm-1": 250, "symmetry": "B1g", "relative_intensity": null, "raman_active": true, "kinetic_energy": "O 100%"}, {"frequency_cm-1": 257, "symmetry": "Eu (⊥ c)", "relative_intensity": 11, "raman_active": false, "kinetic_energy": "O 99%"}, {"frequency_cm-1": 266, "symmetry": "A2u (∥ c)", "relative_intensity": 77, "raman_active": false, "kinetic_energy": "O 74%, Hf 25%"}, {"frequency_cm-1": 408, "symmetry": "A1g", "relative_intensity": null, "raman_active": true, "kinetic_energy": "O 88%"}, {"frequency_cm-1": 498, "symmetry": "A2u (∥ c)", "relative_intensity": 45, "raman_active": false, "kinetic_energy": "O 99%", "motion": "stretches Hf–O"}, {"frequency_cm-1": 561, "symmetry": "Eg", "relative_intensity": null, "raman_active": true, "kinetic_energy": "O 98%", "motion": "stretches Hf–O"}, {"frequency_cm-1": 565, "symmetry": "Eu (⊥ c)", "relative_intensity": 100, "raman_active": false, "kinetic_energy": "O 99%", "motion": "stretches Hf–O"}, {"frequency_cm-1": 619, "symmetry": "A1g", "relative_intensity": null, "raman_active": true, "kinetic_energy": "O 96%", "motion": "stretches Hf–O"}, {"frequency_cm-1": 685, "symmetry": "A2u (∥ c)", "relative_intensity": 0, "raman_active": false, "kinetic_energy": "O 98%", "motion": "stretches Hf–O"}]}, "structure": {"cell": {"a": 4.137, "c": 21.031}, "sites": [["Ba", "2a", 0, 0, 0], ["Sr", "4e", 0, 0, 0.1869], ["Hf", "4e", 0, 0, 0.3986], ["O", "2b", 0, 0, 0.5], ["O", "4e", 0, 0, 0.301], ["O", "8g", 0, 0.5, 0.1008]], "relaxed_in": "r²SCAN", "starting_structure": "a calculated one, made by putting other elements into a structure from the Materials Project or the Crystallography Open Database and relaxing it with the learned potential PET-OMat"}, "ground_state": {"method": "r²SCAN", "program": "dft", "energy_above_hull_meV_per_atom": 12, "magnetic_order": "none"}, "notes_on_the_results": {"notes": ["The second strongest line, at 210 cm⁻¹, is 90% as strong as the strongest, so a small error could make them change places.", "The Born charges, as means over directions and each element's atoms, are 2.69 for Ba, 2.49 for Sr, 5.50 for Hf and −2.67 for O. A line's dipole needn't follow from the mean Born charges, since their principal values run from −4.47 to −1.78 for O."]}, "run_times": {"this_property": ["r²SCAN DFPT Γ-point phonons, permittivity and Born charges with their ground state (12 atoms, 64 k-points, further k-points of its own for the field's response): 29 s on 16 vCPUs (AMD EPYC)."]}}